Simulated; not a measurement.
{"formula": "PdBiAs2", "space_group": "C2/m", "property": "relaxed structure and formation energy", "method": {"name": "r²SCAN", "program": "dft", "known_error": "On compounds other than oxides and halides in our tests, it missed measured formation enthalpies by 0.06 eV per atom and volumes by 1.6% on average. Its competing phases and elements may have used any of our builds. Put on one zero, their energies agreed within 0.13 meV per atom in nine of ten, but about one magnetic run in fifty ended in another state."}, "notes": ["A learned potential took the relaxation's first steps, and DFT finished it. No distortion of lower symmetry was looked for, except any that an order of spins or orbitals brings, so the crystal may be unstable against one.", "The values with spin–orbit coupling rest on a further run, with no atom moved. All the others leave it out. In our tests on four compounds of Pb, formation energies lay 0.12 eV per atom below measured enthalpies on average without the coupling, and 0.03 below with it.", "The hull is built from a list of measured and predicted phases of these elements, in the same method. Most of those were relaxed by a learned potential and then loosely by DFT, which in a few left the potential's cell as it was.", "In our tests the cohesive energies of 22 transition metals missed by 0.4 eV per atom on average, and a compound carries its elements' errors in proportion.", "Without spin–orbit coupling, which lowers free atoms of Tl, Pb, Bi and Po, the cohesive energy is too high.", "The states at the Fermi level are averaged over about 0.1 eV.", "The formation energy is relative to fcc Pd (ferromagnetic in r²SCAN, unlike the real metal; the moments lower that metal by about 10 meV per Pd atom), rhombohedral Bi and black As (not its usual form).", "Our list of phases has no other structure of this formula, so none was compared."], "structure": {"cell": {"a": 11.489, "b": 3.66, "c": 4.458, "beta": 108.71}, "sites": [["Pd", "2a", 0, 0, 0], ["Bi", "2d", 0, 0.5, 0.5], ["As", "4i", 0.2286, 0, 0.1606]], "relaxed_in": "r²SCAN", "before_relaxation": {"source": "a calculated one from the Alexandria database", "space_group": "C2/m", "cell": {"a": 11.56, "b": 3.732, "c": 4.433, "beta": 108.46}, "sites": [["Pd", "2a", 0, 0, 0], ["Bi", "2d", 0, 0.5, 0.5], ["As", "4i", 0.2283, 0, 0.1642]]}}, "values": {"formation_energy_eV_per_atom": -0.156, "energy_above_hull_meV_per_atom": 102, "cohesive_energy_eV_per_atom": 3.19, "band_gap_eV": 0.0, "states_at_fermi_level_per_eV_per_atom": 0.32, "unenhanced_sommerfeld_coefficient_mJ_per_K2_per_mol_of_atoms": 0.75, "density_g_per_cm3": 8.7, "volume_Å3_per_atom": 22.2, "magnetic_order": "none", "formation_energy_with_spin_orbit_eV_per_atom": -0.132, "band_gap_with_spin_orbit_eV": 0.0, "states_at_fermi_level_with_spin_orbit_per_eV_per_atom": 0.37, "dimensions_of_bonding": 3, "is_polar": false, "nearest_neighbours_Å": {"As–As": 2.47, "Pd–As": 2.49, "Pd–Bi": 2.88}, "neighbours": {"Pd": "2 As at 2.49 Å (180° apart) and 4 Bi at 2.88 Å", "Bi": "4 Pd at 2.88 Å and 2 As at 3.00 Å", "As": "2 As at 2.47 Å, 1 Pd at 2.49 Å and 1 Bi at 3.00 Å"}, "shortest_distances_of_other_pairs_Å": {"Pd–Pd": 3.66, "Bi–Bi": 3.66}, "lowest_mixture_of_other_formulas": [{"formula": "PdAs2", "space_group": "Pa-3", "share_of_atoms": 0.75, "formation_energy_eV_per_atom": -0.345, "structure_is_from": "the Materials Project"}, {"formula": "Bi", "share_of_atoms": 0.25}], "energy_above_that_mixture_meV_per_atom": 102}, "notes_on_the_results": {"notes": ["No moments survive from a start with parallel spins."]}, "run_times": {"relaxation_and_ground_state": ["The learned potential PET-MAD, first guess at the structure, which DFT may not use (4 atoms): 13 s on 4 vCPUs (AMD EPYC).", "r²SCAN single point, 3 runs (4 atoms): from 8 s (120 k-points, spin-polarised) to 11 s (360 k-points, spin-polarised, light settings) on 4 vCPUs, summing to 27 s.", "r²SCAN relaxation (4 atoms, 420 k-points, 6 steps): 20 s on 4 vCPUs (AMD EPYC).", "r²SCAN relaxation (4 atoms, 2,700 k-points, 6 steps): 22 s on 16 vCPUs (AMD EPYC).", "r²SCAN single point with band energies (4 atoms, 540 k-points, bands at 727 k-points): 8 s on 16 vCPUs (AMD EPYC).", "r²SCAN single point with density of states (4 atoms, 1,911 k-points): 19 s on 16 vCPUs (AMD EPYC).", "r²SCAN+SOC single point with density of states (4 atoms, 1,911 k-points): 35 s on 16 vCPUs (AMD EPYC).", "Together these used 26 vCPU-minutes."]}}